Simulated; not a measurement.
{"formula": "CdIn2Te4", "space_group": "I-4", "property": "relaxed structure and ground state", "method": {"name": "PBE", "program": "dft", "in_general": "The crystal is relaxed with density functional theory in a plane-wave PAW code, using PBE, a GGA functional, with spin. DFT starts from a learned potential's guess (PET-MAD or PET-OMat) where that lies near the starting structure, and from the starting structure too where the guess goes far. A few collinear magnetic orders are tried wherever a moment survives, and the relaxation keeps the starting symmetry unless such an order lowers it. All this is at 0 K, for perfectly ordered crystals, without zero-point energy, spin–orbit coupling, a Hubbard U or long-range dispersion forces.", "caveats": ["Spin–orbit coupling, which is left out, may narrow this gap. In our tests on 257 tellurides, pooled over methods from PBE and r²SCAN to hybrids and G₀W₀, it took 0.2 eV off the gap in the median, and up to 0.6."]}, "values": {"volume_Å3_per_atom": 37.26, "density_g_per_cm3": 5.43, "formation_energy_eV_per_atom": -0.384, "band_gap_eV": 0.85, "least_direct_gap_eV": 0.85, "magnetic_order": "none"}, "structure": {"cell": {"a": 6.409, "c": 12.699}, "sites": [["Cd", "2a", 0, 0, 0], ["In", "2b", 0, 0, 0.5], ["In", "2c", 0, 0.5, 0.25], ["Te", "8g", 0.226, 0.2699, 0.6367]], "relaxed_in": "PBE", "starting_structure": "a measured one from the Crystallography Open Database", "before_relaxation": {"space_group": "I-4", "cell": {"a": 6.205, "c": 12.401}, "sites": [["Cd", "2a", 0, 0, 0], ["In", "2b", 0, 0, 0.5], ["In", "2c", 0, 0.5, 0.25], ["Te", "8g", 0.24, 0.26, 0.63]]}}, "measured": ["Measured at an unlisted temperature: a = 6.205 Å and c = 12.401 Å (Hahn et al., Zeitschrift für anorganische und allgemeine Chemie 279, 241, 1955; COD 1537379). The relaxed volume is 9.2% larger. In the measured cell, the relaxed fractional coordinates put every atom within 0.14 Å of its measured place."], "notes_on_the_results": {"notes": ["Relaxed CdIn₂Te₄: space group I-4, 7 atoms in the primitive cell, 37.26 Å³ per atom, 5.43 g/cm³", "Neighbours: Cd has 4 Te at 2.88 Å [CdTe₄ tetrahedron]. In1 has 4 Te at 2.85 Å [InTe₄ tetrahedron, angles 105 to 112°]. In2 has 4 Te at 2.85 Å [InTe₄ tetrahedron, angles 105 to 119°]. Te has 2 In at 2.85 Å and 1 Cd at 2.88 Å.", "Formation energy: −0.384 eV per atom, from hcp Cd (space group P6_3/mmc), tetragonal In (space group I4/mmm) and trigonal Te (space group P3_121).", "Magnetism: no moments survive from a start with parallel spins.", "Band gap (PBE): 0.85 eV, direct, at Γ. Spin–orbit coupling, which is left out, may narrow this gap. In our tests on 257 tellurides, pooled over methods from PBE and r²SCAN to hybrids and G₀W₀, it took 0.2 eV off the gap in the median, and up to 0.6."]}, "run_times": {"this_calculation": ["PBE single point, 2 runs (7 atoms): 9 s (36 k-points, spin-polarised) and 12 s (128 k-points) on 4 vCPUs (Intel Xeon).", "PBE relaxation, 2 runs (7 atoms): 18 s (75 k-points, 6 steps) and 18 s (128 k-points, 3 steps) on 4 vCPUs (Intel Xeon).", "PBE single point with band energies, 2 runs (7 atoms, 5×5×5 k-mesh): 9 s (bands at 3 k-points) and 27 s (bands at 80 k-points) on 4 vCPUs (Intel Xeon).", "Together these used 6.2 vCPU-minutes."]}}